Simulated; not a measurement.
{"formula": "FePd", "space_group": "P4/nmm", "property": "plasma frequency and Fermi velocity", "method": {"name": "r²SCAN", "program": "The DFT code and BoltzTraP2 26.3.1", "known_error": "In our tests on 28 metals, its plasma frequencies missed the measured ones by 13% in the median and were mostly too high, most of all in the magnets Fe and FeSn, at 1.7 and 2.6 times the measured."}, "notes": ["BoltzTraP2 interpolated the bands from 324 irreducible k-points. The sums over the Fermi surface are at 300 K, without spin–orbit coupling. The plasma frequency is Drude's, unscreened. All electrons are taken to have one mean free path λ, which isn't calculated. Correlations that make electrons heavier are left out.", "These are the figures of the magnetic order that is given, and can change much with that order.", "The remaining notes are on the crystal's structure and ground state.", "r²SCAN puts the magnetic metals Cr, Fe and Co too low in energy beside many of their compounds, so one that has been made can seem unstable, most of all where that element is among its competing phases.", "r²SCAN can give a metal moments that are too large, or that the real one lacks, and can choose the wrong order."], "caution": "The crystal's structure or ground state is in some doubt; see the notes after the results.", "values": {"plasma_frequency_eV": 6.12, "rms_fermi_velocity_1e5_m_per_s": 5.77, "resistivity_times_mean_free_path_1e-16_ohm_m2": 10.5, "lowest_plasma_frequency_eV": 5.33, "highest_plasma_frequency_eV": 6.48, "resistivity_times_mean_free_path_along_best_axis_1e-16_ohm_m2": 9.14, "resistivity_times_mean_free_path_along_worst_axis_1e-16_ohm_m2": 15.2, "spin_polarisation_of_current_percent": 50}, "structure": {"origin_choice": 2, "cell": {"a": 2.861, "c": 6.707}, "sites": [["Fe", "2c", 0.25, 0.25, 0.1132], ["Pd", "2c", 0.25, 0.25, 0.6493]], "relaxed_in": "r²SCAN", "starting_structure": "a calculated one from the Alexandria database"}, "ground_state": {"method": "r²SCAN", "program": "dft", "energy_above_hull_meV_per_atom": 8, "magnetic_order": "ferromagnetic"}, "notes_on_the_results": {"notes": ["The plasma frequency is 6.48 eV in the ab plane and 5.33 along c, with a root mean square of 6.12.", "The resistivity times λ is 9.14 × 10⁻¹⁶ Ω m² in the ab plane and 15.2 along c, with a harmonic mean of 10.5.", "The mean plasma frequency is 5.31 eV for the majority spin and 3.05 eV for the minority spin, which add in squares. In these sums the two spins have 0.12 and 0.47 states per eV and atom, with root-mean-square velocities of 11.2 and 3.22 × 10⁵ m/s. With one relaxation time, the current's spin polarisation is 50%, in favour of the majority spin.", "The remaining notes are on the crystal's structure and ground state.", "The crystal's relaxation moved far from the starting structure.", "The crystal's relaxation began in space group Pmmn with 4 atoms in the primitive cell, and ended within 0.03 Å of the higher symmetry of space group P4/nmm."]}, "run_times": {"this_property": ["r²SCAN single point with band energies, 3 runs (4 atoms, 3,888 k-points, spin-polarised): from 10 s (bands at 135 k-points) to 16 s (bands at 320 k-points) on 16 vCPUs (AMD EPYC), summing to 40 s.", "BoltzTraP2, band interpolation and Boltzmann transport, 2 runs (4 atoms, 12 bands): 33 s (135 irreducible k-points) and 34 s (324 irreducible k-points) on 4 vCPUs (AMD EPYC).", "Together these used 15 vCPU-minutes."]}}